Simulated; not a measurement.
{"material": "amorphous SiO₂/largely crystalline HfO₂ with an oxide layer of 75% Ra and 25% Ta", "family": "dipole layers between amorphous silica and largely crystalline hafnia", "design": {"dopant": "Ra", "codopant": "Ta", "share": 25}, "added_cations_1e14_per_cm2": {"Ra": 5.44, "Ta": 1.81}, "method": "Learned potentials made this structure. NEP89 quenched the two films, and PET-MAD relaxed them, and then, with every mass set to 25 u, melted the middle of the stack at 5000 K, held it at 3200 K for 4.5 ps, cooled it to 1400 K in 9 ps and then to 100 K, and relaxed it. r²SCAN at 500 eV (PAW, Γ point, dipole correction) then relaxed it for up to 12 steps, towards 0.12 eV/Å. Atoms tagged 0 stayed where the potentials put them, and those tagged 2 moved as one body. The undoped stacks' and crystalline oxides' values were calculated beforehand in the DFT code, with the same PAW files. A threshold shift is the vacuum step of a blank, which is the same stack with a layer of HfO₂, less this stack's.", "check_against_measurements": "This method missed its check: for six elements, differences between mean shifts were 0.32 V off, where 0.25 was allowed and predicting no change gives 0.44. That supports a large change's direction, and not its size. The other quantities are unchecked. No measured shift was compared for Ra.", "limits": "There is no silicon channel, gate metal or fixed charge, and the layer was put at the interface by hand. The potentials have no explicit long-range electrostatics. PET-MAD's energies favour large dipoles more than r²SCAN's do, so it probably exaggerates differences between layers. The slab's free faces can set its gap. The melt's height is fixed by an assumed volume for each oxide, which the added thickness mostly repeats.", "note": "This is one small glass. Its step scatters from glass to glass by 0.6 to 1.2 V, depending on the layer, so only the mean of many is a prediction. A state's shares are as the DFT code divides it among the atoms, and another division would give other shares.", "zero_of_the_shifts": "The blank only adds HfO₂ to HfO₂, which should shift nothing, yet its vacuum step lies 0.26 ± 0.05 V from that of the stack with no layer, for an unknown cause. So the zero of these shifts is unsure by about that much, and those from the blank were mostly more negative than the measured ones.", "threshold_shift_of_all_cells_V": {"mean": -0.951, "standard_error": 0.089, "cells": 128, "mean_from_the_stack_with_no_layer": -0.686}, "r2SCAN": {"vacuum_step_hafnia_less_silica_eV": -0.378, "slab_gap_eV": 3.731, "highest_filled_state_shares": {"O": 0.94, "Si": 0.0, "Hf": 0.05, "Ra": 0.01, "Ta": 0.0}, "lowest_empty_state_shares": {"O": 0.36, "Si": 0.0, "Hf": 0.12, "Ra": 0.0, "Ta": 0.51}, "threshold_shift_V": -0.917, "largest_force_left_eV_per_angstrom": 0.149, "dopants": {"Ra": {"effective_coordination_number": 5.58, "oxygen_bond_angstrom": 2.789, "share_of_its_oxygens_on_Si": 0.29, "share_of_its_oxygens_on_Hf": 0.58}, "Ta": {"effective_coordination_number": 5.16, "oxygen_bond_angstrom": 1.952, "share_of_its_oxygens_on_Si": 0.0, "share_of_its_oxygens_on_Hf": 0.7}}, "Si_O_Si_bridges": 46, "oxygens_on_one_Si": 4, "O_O_bonds": 0}, "structure_from_the_learned_potentials": {"cell_angstrom": [10.5, 10.5, 30.0], "elements": "O O Si O O O O Si O O O Si O O O Si O Si Si O O O O O O O Si O Si Si O O O Si O O Si O Si O Si O O O O Si O O Si O Si O O O O Si O O Si O O Si Si O O Si Si O Si Si O O O O Hf O O O O O O O O O Hf Hf O Hf Hf O O Hf O Hf O O O Hf O Hf Hf O O O O O O Hf Hf O O O Hf Hf O O Hf O Hf O O Hf O O O Hf O O O O Hf Hf O Hf O O O Hf O O O O Hf Hf Ra O Ra Ra Ra O Ra O O O Ta O Ta O O O O O Ra", "tags": "1000100110000110010010110010011010101111100110011111001110000100111100112212111222122212111221121121212122212211121212112222122111122211211121211111111111111111111", "positions_angstrom": [[6.368, 9.146, 9.992], [10.329, 9.98, 5.531], [3.38, 1.358, 6.234], [6.757, 5.049, 8.428], [1.887, 8.231, 11.919], [6.169, 8.656, 5.731], [4.841, 9.188, 7.913], [3.348, 7.967, 11.332], [5.354, 5.116, 12.703], [3.032, 5.545, 5.306], [8.821, 7.913, 5.607], [7.364, 7.682, 6.274], [7.902, 3.769, 6.459], [4.763, 7.793, 12.228], [10.009, 3.199, 11.143], [0.332, 0.782, 6.349], [10.494, 8.426, 7.639], [4.088, 2.09, 9.272], [10.331, 9.633, 8.728], [9.469, 2.91, 8.455], [7.906, 5.452, 12.283], [4.723, 3.605, 9.055], [5.65, 5.962, 10.325], [5.091, 0.828, 9.673], [10.488, 4.592, 6.751], [1.016, 7.548, 5.34], [9.983, 3.882, 9.686], [3.54, 8.05, 5.968], [9.413, 3.357, 6.894], [4.832, 6.242, 11.671], [9.018, 5.165, 9.901], [0.295, 0.471, 7.953], [10.261, 0.774, 11.744], [10.304, 8.426, 6.009], [3.281, 6.309, 11.134], [1.853, 0.997, 5.914], [0.767, 9.955, 11.678], [10.43, 9.023, 12.824], [2.856, 1.662, 12.072], [10.246, 6.551, 11.838], [0.006, 2.275, 12.398], [9.912, 2.078, 6.027], [6.963, 6.157, 5.971], [6.624, 3.63, 10.842], [0.909, 4.524, 9.228], [3.625, 4.202, 6.072], [1.872, 6.428, 7.471], [1.597, 2.598, 12.651], [7.698, 8.485, 9.332], [3.702, 9.04, 10.193], [5.921, 4.506, 9.649], [0.652, 9.469, 10.111], [3.558, 1.579, 7.841], [3.666, 2.724, 5.382], [6.926, 3.173, 13.483], [4.97, 9.718, 9.418], [2.2, 0.157, 12.067], [4.324, 0.111, 5.767], [2.386, 6.914, 5.988], [5.187, 4.408, 6.439], [7.48, 7.823, 7.874], [0.638, 7.511, 12.791], [4.714, 9.126, 6.312], [2.556, 3.998, 7.295], [8.195, 7.511, 10.523], [8.845, 6.174, 11.143], [6.773, 4.259, 12.357], [3.045, 2.148, 10.503], [6.7, 4.818, 6.816], [1.29, 4.928, 7.707], [7.906, 10.149, 15.387], [8.76, 9.702, 9.171], [6.416, 5.827, 24.63], [1.166, 8.581, 22.869], [6.239, 3.567, 19.099], [1.158, 5.854, 22.678], [9.692, 2.298, 13.759], [9.734, 1.965, 20.309], [8.134, 4.594, 19.061], [4.67, 8.583, 22.858], [4.668, 0.608, 22.673], [6.416, 0.577, 24.625], [1.132, 4.901, 18.922], [2.913, 5.829, 24.624], [9.918, 9.701, 23.167], [8.164, 1.864, 24.262], [2.94, 4.834, 20.98], [8.165, 7.113, 24.26], [1.244, 0.992, 20.536], [4.741, 7.524, 19.077], [2.873, 2.002, 20.939], [4.666, 1.866, 24.256], [4.664, 3.332, 22.867], [4.521, 0.984, 20.576], [6.568, 2.931, 17.288], [9.916, 8.266, 24.694], [2.911, 2.515, 16.616], [8.126, 0.78, 20.625], [6.414, 8.268, 24.681], [4.621, 6.074, 20.618], [4.666, 7.118, 24.251], [1.012, 7.61, 19.059], [6.414, 3.018, 24.691], [8.292, 7.565, 18.934], [1.162, 3.329, 22.866], [9.913, 5.824, 24.63], [8.172, 8.578, 22.869], [2.891, 8.752, 19.221], [9.911, 4.448, 23.16], [9.912, 3.016, 24.687], [4.448, 2.412, 18.973], [9.948, 4.753, 20.976], [8.179, 6.038, 20.547], [2.912, 4.449, 23.16], [9.891, 9.942, 20.986], [2.919, 8.268, 24.681], [4.365, 6.51, 17.242], [9.919, 0.576, 24.639], [2.854, 3.562, 18.31], [2.895, 7.321, 20.681], [2.913, 3.017, 24.687], [2.919, 9.7, 23.156], [8.171, 0.602, 22.682], [4.667, 5.853, 22.674], [3.044, 8.106, 17.231], [1.164, 1.864, 24.259], [2.92, 0.576, 24.623], [9.797, 3.315, 17.172], [4.629, 10.101, 19.034], [6.411, 9.985, 21.033], [10.067, 3.601, 19.088], [6.416, 4.449, 23.161], [8.162, 3.325, 22.867], [1.163, 7.115, 24.258], [6.496, 7.219, 20.784], [4.736, 5.002, 18.781], [8.163, 5.852, 22.678], [1.226, 6.079, 20.59], [6.327, 4.713, 20.977], [2.916, 10.005, 20.972], [1.161, 0.606, 22.678], [2.883, 5.206, 16.97], [6.422, 9.701, 23.156], [6.426, 8.704, 19.41], [3.452, 4.148, 14.494], [9.876, 7.3, 20.8], [0.71, 6.734, 16.536], [5.167, 0.86, 16.688], [7.806, 4.532, 15.688], [1.136, 10.064, 19.064], [7.562, 0.639, 12.835], [5.38, 5.785, 15.803], [8.144, 10.066, 19.026], [1.176, 6.76, 14.052], [9.938, 8.728, 19.431], [8.519, 7.22, 15.698], [8.116, 8.748, 16.572], [6.358, 8.633, 17.298], [6.547, 1.97, 20.328], [4.086, 1.872, 13.037], [1.292, 2.335, 18.881], [9.863, 9.031, 17.384], [0.406, 1.194, 16.303]]}, "structure_after_r2SCAN": {"cell_angstrom": [10.5, 10.5, 30.0], "elements": "O O Si O O O O Si O O O Si O O O Si O Si Si O O O O O O O Si O Si Si O O O Si O O Si O Si O Si O O O O Si O O Si O Si O O O O Si O O Si O O Si Si O O Si Si O Si Si O O O O Hf O O O O O O O O O Hf Hf O Hf Hf O O Hf O Hf O O O Hf O Hf Hf O O O O O O Hf Hf O O O Hf Hf O O Hf O Hf O O Hf O O O Hf O O O O Hf Hf O Hf O O O Hf O O O O Hf Hf Ra O Ra Ra Ra O Ra O O O Ta O Ta O O O O O Ra", "tags": "1000100110000110010010110010011010101111100110011111001110000100111100112212111222122212111221121121212122212211121212112222122111122211211121211111111111111111111", "positions_angstrom": [[6.346, 9.196, 9.961], [10.329, 9.98, 5.531], [3.38, 1.358, 6.234], [6.757, 5.049, 8.428], [1.952, 8.224, 12.129], [6.169, 8.656, 5.731], [4.841, 9.188, 7.913], [3.316, 8.008, 11.377], [5.375, 5.255, 12.741], [3.032, 5.545, 5.306], [8.821, 7.913, 5.607], [7.364, 7.682, 6.274], [7.902, 3.769, 6.459], [4.782, 7.879, 12.177], [9.865, 3.379, 11.139], [0.332, 0.782, 6.349], [10.494, 8.426, 7.639], [4.048, 2.109, 9.283], [10.331, 9.633, 8.728], [9.469, 2.91, 8.455], [7.94, 5.602, 12.187], [4.723, 3.605, 9.055], [5.603, 6.0, 10.289], [5.025, 0.834, 9.705], [10.488, 4.592, 6.751], [1.016, 7.548, 5.34], [9.943, 3.949, 9.651], [3.54, 8.05, 5.968], [9.413, 3.357, 6.894], [4.844, 6.319, 11.666], [9.022, 5.278, 9.756], [0.295, 0.471, 7.953], [10.176, 0.907, 11.336], [10.304, 8.426, 6.009], [3.274, 6.345, 11.173], [1.853, 0.997, 5.914], [0.622, 10.114, 11.53], [10.308, 9.156, 12.604], [2.72, 1.72, 12.048], [10.319, 6.652, 11.637], [-0.173, 2.269, 12.242], [9.912, 2.078, 6.027], [6.963, 6.157, 5.971], [6.598, 3.707, 10.896], [0.91, 4.522, 9.22], [3.625, 4.202, 6.072], [1.872, 6.428, 7.471], [1.42, 2.627, 12.542], [7.68, 8.553, 9.304], [3.644, 9.047, 10.184], [5.904, 4.533, 9.661], [0.689, 9.389, 10.061], [3.558, 1.579, 7.841], [3.666, 2.724, 5.382], [6.982, 3.451, 13.573], [4.921, 9.722, 9.424], [2.07, 0.212, 11.975], [4.324, 0.111, 5.767], [2.386, 6.914, 5.988], [5.187, 4.408, 6.439], [7.48, 7.823, 7.874], [0.513, 7.666, 12.708], [4.714, 9.126, 6.312], [2.556, 3.998, 7.295], [8.19, 7.592, 10.473], [8.882, 6.261, 11.03], [6.813, 4.431, 12.379], [2.978, 2.21, 10.477], [6.7, 4.818, 6.816], [1.29, 4.928, 7.707], [6.682, 10.916, 15.324], [8.752, 9.749, 9.103], [5.01, 6.616, 24.355], [-0.24, 9.37, 22.594], [4.84, 4.282, 18.824], [-0.249, 6.642, 22.403], [9.464, 2.12, 13.539], [8.303, 2.722, 19.99], [6.725, 5.36, 18.779], [3.264, 9.372, 22.583], [3.262, 1.396, 22.398], [5.01, 1.366, 24.35], [-0.227, 5.67, 18.673], [1.507, 6.617, 24.349], [8.512, 10.49, 22.892], [6.758, 2.653, 23.988], [1.547, 5.603, 20.737], [6.758, 7.902, 23.985], [-0.16, 1.758, 20.262], [3.334, 8.266, 18.814], [1.47, 2.747, 20.68], [3.26, 2.654, 23.981], [3.258, 4.12, 22.592], [3.128, 1.738, 20.284], [5.191, 3.608, 17.051], [8.509, 9.054, 24.42], [1.57, 3.186, 16.37], [6.733, 1.528, 20.34], [5.007, 9.057, 24.407], [3.234, 6.816, 20.337], [3.259, 7.906, 23.976], [-0.365, 8.346, 18.823], [5.007, 3.807, 24.416], [6.905, 8.32, 18.62], [-0.245, 4.117, 22.592], [8.507, 6.612, 24.355], [6.766, 9.366, 22.594], [1.495, 9.491, 18.949], [8.505, 5.236, 22.885], [8.506, 3.805, 24.412], [3.058, 3.163, 18.74], [8.547, 5.527, 20.703], [6.766, 6.797, 20.257], [1.506, 5.238, 22.885], [8.493, 10.709, 20.721], [1.513, 9.056, 24.406], [2.958, 7.257, 16.972], [8.513, 1.364, 24.364], [1.481, 4.244, 18.004], [1.515, 8.078, 20.422], [1.507, 3.806, 24.412], [1.512, 10.489, 22.881], [6.765, 1.391, 22.407], [3.261, 6.642, 22.399], [1.64, 8.829, 16.976], [-0.242, 2.653, 23.984], [1.514, 1.365, 24.349], [8.533, 4.289, 16.882], [3.237, 10.835, 18.767], [5.011, 10.743, 20.762], [8.695, 4.391, 18.808], [5.01, 5.238, 22.886], [6.756, 4.113, 22.592], [-0.244, 7.904, 23.984], [5.103, 7.989, 20.495], [3.393, 5.758, 18.511], [6.757, 6.641, 22.403], [-0.16, 6.841, 20.32], [4.941, 5.479, 20.722], [1.511, 10.766, 20.697], [-0.245, 1.395, 22.403], [1.564, 5.877, 16.702], [5.016, 10.489, 22.881], [4.988, 9.478, 19.127], [2.336, 4.859, 14.325], [8.452, 8.067, 20.533], [-0.679, 7.283, 16.311], [3.86, 1.481, 16.273], [6.418, 5.366, 15.609], [-0.26, 10.814, 18.811], [6.785, 1.0, 12.76], [3.991, 6.65, 15.495], [6.761, 10.804, 18.74], [0.684, 6.954, 14.087], [8.569, 9.476, 19.166], [7.164, 8.016, 15.399], [6.788, 9.447, 16.436], [4.964, 9.393, 17.035], [5.159, 2.719, 20.085], [3.96, 1.836, 13.02], [-0.115, 3.091, 18.626], [8.569, 9.699, 17.154], [-0.997, 1.893, 16.183]]}, "run_times": ["melt and quench of 2 cells with the learned potential PET-MAD, 64 runs (163 atoms): 2,093 to 5,482 s each on 4 vCPUs (AMD EPYC, Intel Xeon).", "r²SCAN relaxation, 128 runs (163 atoms): 359 to 2,235 s each on 16 vCPUs (AMD EPYC, Intel Xeon).", "HSE06 single point, 4 runs (163 atoms): 521 to 1,198 s each on 16 vCPUs (AMD EPYC, Intel Xeon)."]}